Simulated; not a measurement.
{"formula": "Ti5Ru6In", "space_group": "Immm", "property": "relaxed structure and formation energy", "method": {"name": "r²SCAN", "program": "dft", "known_error": "On alloys and other crystals with few anions or none in our tests, it missed measured formation enthalpies by 0.05 eV per atom and volumes by 1.5% on average. Its competing phases and elements may have used any of our builds. Put on one zero, their energies agreed within 0.13 meV per atom in nine of ten, but about one magnetic run in fifty ended in another state."}, "notes": ["A learned potential took the relaxation's first steps, and DFT finished it. No distortion of lower symmetry was looked for, except any that an order of spins or orbitals brings, so the crystal may be unstable against one.", "The hull is built from a list of measured and predicted phases of these elements, in the same method. Most of those were relaxed by a learned potential and then loosely by DFT, which in a few left the potential's cell as it was.", "In our tests the cohesive energies of 22 transition metals missed by 0.4 eV per atom on average, and a compound carries its elements' errors in proportion.", "The states at the Fermi level are averaged over about 0.1 eV.", "A label such as Ti1 counts that element's sites, in the structure's order.", "The formation energy is relative to ω-Ti (lower in r²SCAN than its usual form), hcp Ru and tetragonal In.", "Our list of phases has no other structure of this formula, so none was compared."], "structure": {"cell": {"a": 4.367, "b": 6.202, "c": 13.057}, "sites": [["Ti", "2a", 0, 0, 0], ["Ti", "4i", 0, 0, 0.337], ["Ti", "4j", 0.5, 0, 0.168], ["Ru", "4h", 0, 0.2636, 0.5], ["Ru", "8l", 0, 0.2434, 0.1713], ["In", "2d", 0.5, 0, 0.5]], "relaxed_in": "r²SCAN", "before_relaxation": {"source": "a guess, made by putting other elements into another crystal's structure, and relaxing or resizing it with learned potentials", "space_group": "Immm", "cell": {"a": 4.379, "b": 6.197, "c": 13.09}, "sites": [["Ti", "2a", 0, 0, 0], ["Ti", "4i", 0, 0, 0.3361], ["Ti", "4j", 0.5, 0, 0.1673], ["Ru", "4h", 0, 0.2614, 0.5], ["Ru", "8l", 0, 0.2443, 0.1708], ["In", "2d", 0.5, 0, 0.5]]}}, "values": {"formation_energy_eV_per_atom": -0.723, "energy_above_hull_meV_per_atom": 3, "cohesive_energy_eV_per_atom": 6.02, "band_gap_eV": 0.0, "states_at_fermi_level_per_eV_per_atom": 0.26, "unenhanced_sommerfeld_coefficient_mJ_per_K2_per_mol_of_atoms": 0.6, "density_g_per_cm3": 9.02, "volume_Å3_per_atom": 14.73, "magnetic_order": "none", "dimensions_of_bonding": 3, "is_polar": false, "nearest_neighbours_Å": {"Ti–Ru": 2.63, "Ru–In": 2.73}, "neighbours": {"Ti1": "8 Ru (4 at 2.63 and 4 at 2.70 Å), 4 Ti at 3.10 Å and 2 In at 3.10 Å", "Ti2": "8 Ru (2 at 2.64, 2 at 2.68 and 4 at 2.70 Å), 2 In at 3.05 Å and 4 Ti at 3.10 Å", "Ti3": "8 Ru (2 at 2.63, 2 at 2.64 and 4 at 2.65 Å) and 6 Ti at 3.10 Å", "Ru1": "6 Ti (2 at 2.63, 2 at 2.64 and 2 at 2.68 Å), 2 In at 2.73 Å and 5 Ru (1 at 2.93 and 4 at 3.13 Å)", "Ru2": "7 Ti at 2.63 to 2.70 Å, 1 In at 2.74 Å and 6 Ru at 3.00 to 3.18 Å", "In": "8 Ru (4 at 2.73 and 4 at 2.74 Å) and 6 Ti (4 at 3.05 and 2 at 3.10 Å)"}, "lowest_mixture_of_other_formulas": [{"formula": "TiRu", "space_group": "Pm-3m", "share_of_atoms": 0.833, "formation_energy_eV_per_atom": -0.839, "structure_is_from": "the Materials Project"}, {"formula": "RuIn3", "space_group": "P4_2/mnm", "share_of_atoms": 0.111, "formation_energy_eV_per_atom": -0.243, "structure_is_from": "the Materials Project"}, {"formula": "Ru", "share_of_atoms": 0.056}], "energy_above_that_mixture_meV_per_atom": 3}, "notes_on_the_results": {"notes": ["The relaxed crystal is itself among the listed phases, one built by analogy with a form of Ti₅Ru₆Al.", "No lower state came from starting with parallel spins."]}, "run_times": {"relaxation_and_ground_state": ["The learned potential PET-MAD, first guess at the structure, which DFT may not use (12 atoms): 12 s on 4 vCPUs (AMD EPYC).", "r²SCAN single point, 5 runs (12 atoms): from 11 s (48 k-points, spin-polarised) to 33 s (480 k-points) on 4 vCPUs (AMD EPYC), summing to 97 s.", "r²SCAN relaxation, 2 runs (12 atoms): 11 s (192 k-points, 5 steps) and 17 s (480 k-points, 4 steps) on 16 vCPUs (AMD EPYC).", "r²SCAN single point with band energies (12 atoms, 243 k-points, bands at 220 k-points): 16 s on 16 vCPUs (AMD EPYC).", "Together these used 19 vCPU-minutes."]}}